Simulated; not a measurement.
{"formula": "ZrAu2Zn8", "space_group": "Immm", "property": "electric field gradients and quadrupole couplings", "method": {"name": "r²SCAN", "program": "dft", "known_error": "These runs use's own PAW data, which differ from the ground state's."}, "notes": ["The gradients are for atoms at rest. Vzz is the tensor's principal value of largest size. A coupling is the size of eQVzz/h, for the isotope's tabulated quadrupole moment Q (Stone, IAEA, INDC(NDS)-0833, 2021). A site's number counts its element's sites in the structure's order.", "Spin–orbit coupling is left out, which can move the gradients at and beside Au. In our tests it moved some heavy elements' by next to nothing, and Bi's in Bi₂Se₃ by over half."], "caution": "Some of these results are doubtful; see the notes after them.", "values": {"sites": {"Zr": {"Vzz_1e21_V_per_m2": -4.82, "asymmetry": 0.43, "isotope": "91Zr", "quadrupole_coupling_size_MHz": 20.5, "highest_NQR_line_MHz": 5.95}, "Au": {"Vzz_1e21_V_per_m2": -12.3, "asymmetry": 0.26, "Vzz_axis": "along a", "isotope": "197Au", "quadrupole_coupling_size_MHz": 162, "highest_NQR_line_MHz": 82.1}, "Zn1": {"Vzz_1e21_V_per_m2": 6.34, "asymmetry": 0.15, "isotope": "67Zn", "quadrupole_coupling_size_MHz": 18.7, "highest_NQR_line_MHz": 5.59}, "Zn2": {"Vzz_1e21_V_per_m2": 4.46, "asymmetry": 0.45, "isotope": "67Zn", "quadrupole_coupling_size_MHz": 13.2, "highest_NQR_line_MHz": 3.81}, "Zn3": {"Vzz_1e21_V_per_m2": 5.73, "asymmetry": 0.6, "isotope": "67Zn", "quadrupole_coupling_size_MHz": 16.9, "highest_NQR_line_MHz": 4.78}}}, "structure": {"cell": {"a": 4.439, "b": 7.305, "c": 10.93}, "sites": [["Zr", "2a", 0, 0, 0], ["Au", "4h", 0, 0.2136, 0.5], ["Zn", "4i", 0, 0, 0.2824], ["Zn", "4j", 0.5, 0, 0.1624], ["Zn", "8l", 0, 0.3232, 0.1331]], "relaxed_in": "r²SCAN", "starting_structure": "a calculated one from the Alexandria database"}, "ground_state": {"method": "r²SCAN", "program": "dft", "energy_above_hull_meV_per_atom": 75, "magnetic_order": "none"}, "notes_on_the_results": {"notes": ["At Au, a coarser mesh of k-points changes the gradient by 6%.", "By Löwdin's projections in the DFT code, Au's d orbitals hold 9.74 electrons, and dxy + dx²−y² − (dxz + dyz)/2 − dz² is 0.00, with z along the axis of Vzz. These counts move charge from anions to cations, so they compare only between sites with like neighbours, and to about 0.03 electron. A positive imbalance makes Vzz more positive, but uneven p orbitals, which aren't counted, often outweigh it.", "The gradient at Au is less sure than the known error says. Those of linear gold(I) were 11 to 38% too small, and those of square-planar gold(III) up to 1.9 mm/s off, most of all where the measured one is near zero.", "At Zr, Zn1, Zn2 and Zn3, a coarser mesh of k-points may change the gradient by up to a quarter, or by 0.04 × 10²¹ V/m² where it is small."]}, "run_times": {"this_property": ["r²SCAN single point with electric field gradients (11 atoms, 1,080 k-points): 42 s on 4 vCPUs (Intel Xeon).", "r²SCAN single point with electric field gradients on a coarser k-mesh as a check (11 atoms, 540 k-points): 24 s on 4 vCPUs (Intel Xeon).", "r²SCAN single point (11 atoms, 540 k-points): 43 s on 4 vCPUs (AMD EPYC).", "Together these used 7.3 vCPU-minutes."]}}